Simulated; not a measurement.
{"formula": "NaSi3BO8", "space_group": "P-1", "property": "relaxed structure and ground state", "method": {"name": "PBEsol", "program": "dft", "in_general": "The crystal is relaxed with density functional theory in a plane-wave PAW code, using PBEsol, a GGA functional, with spin. DFT starts from a learned potential's guess (PET-MAD or PET-OMat) where that lies near the starting structure, and from the starting structure too where the guess goes far. A few collinear magnetic orders are tried wherever a moment survives, and the relaxation keeps the starting symmetry unless such an order lowers it. All this is at 0 K, for perfectly ordered crystals, without zero-point energy, spin–orbit coupling, a Hubbard U or long-range dispersion forces."}, "structure": {"cell": {"a": 6.839, "b": 7.218, "c": 7.473, "alpha": 115.06, "beta": 100.79, "gamma": 107.04}, "sites": [["Na", "2i", 0.1321, 0.2646, 0.2493], ["Si", "2i", 0.2092, 0.8159, 0.1972], ["Si", "2i", 0.3199, 0.8047, 0.6018], ["Si", "2i", 0.3548, 0.5497, 0.8218], ["B", "2i", 0.222, 0.1739, 0.852], ["O", "2i", 0.0042, 0.1427, 0.8719], ["O", "2i", 0.2033, 0.707, 0.3494], ["O", "2i", 0.2115, 0.9442, 0.7479], ["O", "2i", 0.2336, 0.6514, 0.9828], ["O", "2i", 0.273, 0.2828, 0.732], ["O", "2i", 0.2748, 0.5731, 0.612], ["O", "2i", 0.3817, 0.3073, 0.0722], ["O", "2i", 0.4169, 0.0619, 0.3265]], "relaxed_in": "PBEsol", "starting_structure": "a measured one from the Crystallography Open Database", "before_relaxation": {"space_group": "P-1", "cell": {"a": 6.808, "b": 7.206, "c": 7.439, "alpha": 115.3, "beta": 100.71, "gamma": 106.94}, "sites": [["Na", "2i", 0.133, 0.2657, 0.2507], ["Si", "2i", 0.2097, 0.8155, 0.1962], ["Si", "2i", 0.3203, 0.8046, 0.601], ["Si", "2i", 0.3544, 0.5492, 0.8202], ["B", "2i", 0.2215, 0.1737, 0.8505], ["O", "2i", 0.0037, 0.144, 0.8714], ["O", "2i", 0.206, 0.7088, 0.3492], ["O", "2i", 0.2116, 0.9438, 0.746], ["O", "2i", 0.2336, 0.651, 0.9812], ["O", "2i", 0.2733, 0.2833, 0.7303], ["O", "2i", 0.2757, 0.5744, 0.6118], ["O", "2i", 0.3829, 0.309, 0.0718], ["O", "2i", 0.4171, 0.0601, 0.3241]]}}, "values": {"volume_Å3_per_atom": 11.47, "density_g_per_cm3": 2.74, "formation_energy_eV_per_atom": -2.71, "band_gap_eV": 5.14, "least_direct_gap_eV": 5.25, "magnetic_order": "none"}, "measured": ["Measured at an unlisted temperature: a = 6.808 Å, b = 7.206 Å, c = 7.439 Å, α = 115.30°, β = 100.71° and γ = 106.94° (Fleet, American Mineralogist 77, 76, 1992; COD 9001401). The relaxed volume is 1.2% larger. In the measured cell, the relaxed fractional coordinates put every atom within 0.02 Å of its measured place."], "notes_on_the_results": {"notes": ["Relaxed NaSi₃BO₈: space group P-1, 26 atoms in the primitive cell, 11.47 Å³ per atom, 2.74 g/cm³", "Neighbours: Na has 8 O (5 at 2.38 to 2.48 and 3 at 2.81 to 3.13 Å) [2 more O at 3.49 Å]. Si1, Si2 and Si3 have 4 O at 1.60 to 1.66 Å [SiO₄ tetrahedron, angles 103 to 115°]. B has 4 O (1 at 1.45, 2 at 1.48 and 1 at 1.49 Å). O1 has 1 B at 1.49 Å, 1 Si at 1.61 Å (B–O–Si 142°) and 2 Na at 2.45 and 2.48 Å. O2, O4 and O8 have 2 Si at 1.62 to 1.63 Å (135 to 158° apart) and 1 Na at 2.81 to 3.13 Å. O3 and O7 have 1 B at 1.48 Å, 1 Si at 1.60 to 1.62 Å (B–O–Si 134 to 140°) and 1 Na at 2.38 to 2.40 Å. O5 has 1 B at 1.45 Å and 1 Si at 1.61 Å (B–O–Si 125°). O6 has 2 Si at 1.65 and 1.66 Å (128° apart) and 1 Na at 2.43 Å. The shortest Si–Si distance is 2.97 Å, Na–B 2.98 Å, Na–Si 3.30 Å and Na–Na 3.62 Å.", "Formation energy: −2.710 eV per atom, from bcc Na (space group Im-3m), Si (space group Fd-3m), α-rhombohedral B (space group R-3m) and O₂ molecules.", "Magnetism: no moments survive from a start with parallel spins.", "Band gap (PBEsol): 5.14 eV, indirect, from the zone-boundary point k = (0.5, −0.5, 0) to Γ. The least direct gap is 5.25 eV, at Γ. Here k is in the reciprocal axes of the conventional cell."]}, "run_times": {"this_calculation": ["The learned potential PET-MAD, first guess at the structure, which DFT may not use (26 atoms): 19 s on 4 vCPUs (Intel Xeon).", "PBEsol single point, 2 runs (26 atoms): 10 s (36 k-points, spin-polarised) and 10 s (150 k-points) on 16 vCPUs.", "PBEsol relaxation (26 atoms, 36 k-points, 6 steps): 21 s on 16 vCPUs (Intel Xeon).", "PBEsol single point with band energies, 2 runs (26 atoms, 36 k-points): 4 s (bands at 29 k-points) and 37 s (bands at 155 k-points) on 16 vCPUs.", "Together these used 23 vCPU-minutes."]}}